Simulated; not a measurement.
{"formula": "Li4Ga3Si3O12Cl", "space_group": "P-43n", "property": "second-order optical susceptibility", "method": {"name": "r²SCAN perturbation theory to third order, for the electrons at low frequency with the ions held", "program": "The DFT code, with our own scripts for the figures over directions", "known_error": "In our tests on 17 crystals with gaps over 1.5 eV in r²SCAN, a main entry was typically 15% from the one measured with infrared light and at worst 3 times it, in NaNO₂, and small entries were far rougher."}, "notes": ["The response has local fields but no excitons, and keeps r²SCAN's own gap, which is about 5.2 eV on its k-mesh, though a mesh can miss the band edges.", "d is half of χ⁽²⁾, in Voigt's notation with x, y and z along a, b and c. Symmetry, and Kleinman's at low frequency, gives the entries that aren't listed, and all change sign in the inverted crystal.", "A powder's d is Kurtz and Perry's root mean square over orientations, which ignores phase matching. The largest d is a size, without its sign.", "Miller's ratio is the powder's d over the cube of the mean linear susceptibility.", "A direction in square brackets is a lattice vector's.", "The remaining notes are on the crystal's structure and ground state.", "The gap in r²SCAN is typically 20 to 30% too narrow, by our tests."], "values": {"powder_d_pm_per_V": 0.54, "largest_d_with_pump_and_harmonic_polarised_alike_pm_per_V": 0.74, "light_polarised_for_that_d": "along [111]", "d_pm_per_V": {"d14": 0.64}, "refractive_index": 1.586, "miller_ratio_pm_per_V": 0.155}, "structure": {"cell": {"a": 8.495}, "sites": [["Li", "8e", 0.171, 0.171, 0.171], ["Ga", "6c", 0.25, 0.5, 0], ["Si", "6d", 0.25, 0, 0.5], ["O", "24i", 0.0998, 0.3739, 0.6453], ["Cl", "2a", 0, 0, 0]], "relaxed_in": "r²SCAN", "starting_structure": "a calculated one from the Materials Project"}, "ground_state": {"method": "r²SCAN", "program": "dft", "energy_above_hull_meV_per_atom": 5, "magnetic_order": "none"}, "run_times": {"this_property": ["r²SCAN DFPT Raman tensors and χ⁽²⁾ with their ground state (46 atoms, 2×2×2 k-mesh, 3×3×3 k-mesh for the density and further k-points of its own for the field's response): 58 s on 16 vCPUs (AMD EPYC)."]}}